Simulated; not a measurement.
{"formula": "LaCu4Au8", "space_group": "I4/mmm", "property": "orbital make-up of the electronic states", "method": {"name": "r²SCAN, with Löwdin's projections of the states", "program": "our DFT code", "known_error": "In our tests on 61 crystals, our DFT code and VASP agreed within 0.05 eV on a centre and 1 point on a share nine times in ten, but another choice of orbitals often changes a share by 10 to 60% of itself, and typically moves a centre by 0.1 eV, or by 0.3 for an early metal's d and 0.7 for a metal's p."}, "notes": ["Our DFT code projects the states on free atoms' orbitals, made orthogonal by Löwdin's method, and our own script averages over energy, so counts and shares are approximate.", "A shell's centre is the mean energy of the middle 80% of its filled states, over all its element's atoms, and its marks are the means around their 10% and 90% points. Its count includes its share of the bonds, so a formally empty shell has one too.", "Energies are from the Fermi level, and states are counted down to −12 eV, or −17 for La 5d. A shell may have gaps between its marks, so its centre is a mean and needn't be a level. Weight in a distant band can pull a mark far out, and the centre too.", "Densities of states are of both spins, and are converged to about 5%, except beside narrow peaks and in dips. Those at the Fermi level are averaged over about 0.1 eV, so beside a steep edge they take in its tail.", "The d shell of La is wide enough to take in part of the neighbours' states, so its weight in the filled states and at the Fermi level can be too high.", "The f shell of La is empty in the free atom, so its count is mixed in from other states, and its weight in the filled states and at the Fermi level depends much on the projection.", "These states are calculated without spin–orbit coupling, which would split Au 5d."], "caution": "Some of these results are doubtful; see the notes after them.", "values": {"filled_shells": {"La 5d": {"electrons_per_atom": 2.2, "centre_eV": -3.61, "lower_mark_eV": -6.7, "upper_mark_eV": -0.5}, "La 4f": {"electrons_per_atom": 0.2, "centre_eV": -2.82, "lower_mark_eV": -5.7, "upper_mark_eV": -0.3}, "Cu 3d": {"electrons_per_atom": 9.8, "centre_eV": -2.65, "lower_mark_eV": -4.5, "upper_mark_eV": -1.8}, "Au 5d": {"electrons_per_atom": 9.7, "centre_eV": -4.65, "lower_mark_eV": -6.3, "upper_mark_eV": -2.5}}, "states_at_the_fermi_level_per_eV_per_atom": 0.29, "mean_states_per_eV_per_atom_in_ranges_from_the_fermi_level": {"−1.5 to 0 eV": 0.32, "−0.3 to 0 eV": 0.27, "0 to 0.3 eV": 0.29, "0 to 1.5 eV": 0.37}, "shares_at_the_fermi_level_percent": {"Au 5d": 15, "La 5d": 14, "Cu 3d": 11, "La 4f": 2, "the rest": 57}, "states_at_the_fermi_level_per_eV_per_atom_of_its_element": {"La 5d": 0.53, "La 4f": 0.079, "Cu 3d": 0.11, "Au 5d": 0.07}}, "structure": {"cell": {"a": 9.143, "c": 5.293}, "sites": [["La", "2a", 0, 0, 0], ["Cu", "8f", 0.25, 0.25, 0.25], ["Au", "8i", 0.3402, 0, 0], ["Au", "8j", 0.2787, 0.5, 0]], "relaxed_in": "r²SCAN", "starting_structure": "a calculated one from the Alexandria database"}, "ground_state": {"method": "r²SCAN", "program": "our DFT code", "energy_above_hull_meV_per_atom": 0, "magnetic_order": "none"}, "notes_on_the_results": {"notes": ["Within 1.5 eV of the Fermi level the density of states, per eV and atom and averaged over about 0.1 eV, is highest (0.51) at the upper end of that range. Within 1.5 eV of the Fermi level it is lowest (0.23) at −0.30 eV.", "The rest of the states lies in shells that aren't named, such as most elements' outer s, or in no orbital, as between the atoms. At the Fermi level it is so large that the named shells are a poor description. Most metals' empty p shells aren't projected on, so their neighbours' counts and shares take in part of that weight."]}, "run_times": {"this_property": ["Our DFT code, r²SCAN single point with density of states (13 atoms, 8×8×8 k-mesh, 14×14×14 k-mesh for the density of states): 42 s on 16 vCPUs (AMD EPYC)."]}}